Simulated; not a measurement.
{"series": "A metal's adatom takes a ligand from the terrace and desorbs (the metal and its face: Ru on Ru(10-10); the atoms of that element that it already has: 1; its other ligands, which are O atoms: 2; the atoms of that element on the cell's terrace: 1)", "what_changes": "the element that it takes", "about": "These values are gathered from the members' own records, and the series may have further members that aren't given here. A pair of members is compared in the methods that have both. The methods disagree on it if two put it in opposite orders, each by more than any stated margin, and it's otherwise too close to tell if one is within that margin. Signs are counted likewise. A percentage is null where the mean size is within the margin. Agreement between methods doesn't show that they're right.", "quantities": [{"quantity": "the barrier to the ligand's uptake, from the lowest earlier minimum, in eV"}, {"quantity": "the reaction energy of the ligand's uptake, to the lowest adsorbed product found, in eV", "methods_and_checks": ["Plane-wave PAW DFT on slabs in the DFT code, with no zero-point terms. A learned potential proposed the structures, r²SCAN+rVV10 converged them, and any other method is a single point on those. This sort of step hasn't been checked against measurements. In a related check of 14 measured bonds of H, O, Cl and I atoms to metals, r²SCAN+rVV10 overbound by a mean 12% (28% in the four with a halogen), where RPBE erred by 5%. The methods' agreement is therefore also counted without them."], "agreement": {"margin": 0.03, "all methods but RPBE": {"on_each_pair's_order": {"agree": 1, "disagree": 0}}, "all methods": {"on_each_pair's_order": {"agree": 1, "disagree": 0}}, "rev-vdW-DF2 against r²SCAN+rVV10": {"on_each_pair's_order": {"agree": 1, "disagree": 0}, "mean_difference": 0.085, "mean_absolute_difference_as_percent_of_the_mean_size": 51.5}, "RPBE against r²SCAN+rVV10": {"on_each_pair's_order": {"agree": 1, "disagree": 0}, "mean_difference": 0.295, "mean_absolute_difference_as_percent_of_the_mean_size": 178.8}}}, {"quantity": "the desorption energy of the lowest adsorbed product found, in eV", "methods_and_checks": ["Plane-wave PAW DFT on slabs in the DFT code, with no zero-point terms. A learned potential proposed the structures, r²SCAN+rVV10 converged them, and any other method is a single point on those. This sort of step hasn't been checked against measurements. In a related check of 14 measured bonds of H, O, Cl and I atoms to metals, r²SCAN+rVV10 overbound by a mean 12% (28% in the four with a halogen), where RPBE erred by 5%. The methods' agreement is therefore also counted without them."], "agreement": {"margin": 0.03, "all methods but RPBE": {"on_each_pair's_order": {"agree": 1, "disagree": 0}}, "all methods": {"on_each_pair's_order": {"agree": 1, "disagree": 0}}, "rev-vdW-DF2 against r²SCAN+rVV10": {"on_each_pair's_order": {"agree": 1, "disagree": 0}, "mean_difference": -0.565, "mean_absolute_difference_as_percent_of_the_mean_size": 7.6}, "RPBE against r²SCAN+rVV10": {"on_each_pair's_order": {"agree": 1, "disagree": 0}, "mean_difference": -2.48, "mean_absolute_difference_as_percent_of_the_mean_size": 33.4}}}, {"quantity": "the reaction energy, to the product in the gas, in eV", "methods_and_checks": ["Plane-wave PAW DFT on slabs in the DFT code, with no zero-point terms. A learned potential proposed the structures, r²SCAN+rVV10 converged them, and any other method is a single point on those. This sort of step hasn't been checked against measurements. In a related check of 14 measured bonds of H, O, Cl and I atoms to metals, r²SCAN+rVV10 overbound by a mean 12% (28% in the four with a halogen), where RPBE erred by 5%. The methods' agreement is therefore also counted without them."], "agreement": {"margin": 0.03, "rev-vdW-DF2 against r²SCAN+rVV10": {"on_each_pair's_order": {"agree": 1, "disagree": 0}, "mean_difference": -0.48, "mean_absolute_difference_as_percent_of_the_mean_size": 6.3}, "RPBE against r²SCAN+rVV10": {"on_each_pair's_order": {"agree": 1, "disagree": 0}, "mean_difference": -2.19, "mean_absolute_difference_as_percent_of_the_mean_size": 28.9}}}]}